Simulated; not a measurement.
{"formula": "MgCdS2", "space_group": "P3m1", "property": "lattice thermal conductivity", "of": {"temperature_K": 600}, "method": {"name": "the phonons' Boltzmann equation with three-phonon, four-phonon and isotope scattering, and wave-like tunnelling between branches, on forces from r²SCAN", "program": "The DFT code, phono3py 4.13 and FourPhonon 1.3, with our own scripts for the force constants", "known_error": "In our tests near 300 K, some in PBEsol, crystals that were too anharmonic for this method or had imaginary modes came out at 0.3 to 4 times the measured value."}, "notes": ["Mg and Cd are ordered here on sites with like surroundings, over which a real sample may mix them at random. The conductivity is the ordered model's. Scattering by disorder is left out, so the disordered alloy's may be several times lower, above all where it mixes unlike masses.", "An element's sites are numbered in the order in which the structure lists them.", "Wavevectors q are in the reciprocal axes of the conventional cell.", "The remaining notes are on the crystal's structure and ground state.", "The gap in r²SCAN is typically 20 to 30% too narrow, by our tests."], "caution": "Some of these results are doubtful; see the notes after them.", "structure": {"cell": {"a": 4.093, "c": 6.627}, "sites": [["Mg", "1a", 0, 0, 0], ["Cd", "1b", "1/3", "2/3", 0.4938], ["S", "1a", 0, 0, 0.6296], ["S", "1b", "1/3", "2/3", 0.1094]], "relaxed_in": "r²SCAN", "starting_structure": "a calculated one from the Open Quantum Materials Database"}, "values": {"conductivity_W_per_m_K": null}, "ground_state": {"method": "r²SCAN", "program": "dft", "energy_above_hull_meV_per_atom": 16, "magnetic_order": "none"}, "notes_on_the_results": {"notes": ["The conductivity isn't settled, since in displacements as large as thermal motion's at 600 K the cubic forces are 32.4% of the harmonic ones, and we trust force constants of the lattice at rest only up to 30%. Its phonons' widths are on average 2.9% of their frequencies. The fitted force constants give no imaginary phonon.", "The solution itself came to 5.72 W/(m K), as a mean over directions. That and the figures below may be far off, and count as no values. In our tests, crystals that were too anharmonic mostly came out at 0.4 to 0.9 times their measured conductivities, but CuI at 4 times. The force constants were fitted to the forces in 150 randomly displaced supercells, with Born charges found by perturbation theory with r²SCAN.", "By direction, the solution came to 6.32 W/(m K) in the plane of a and b, and 4.53 along c.", "The heat capacity is 1.68 MJ/(m³ K). In displacements as large as classical thermal motion's, the cubic forces are 32% of the harmonic ones. The strongest bonds set that figure, which says little of a loosely held atom. Over all the modes, most of which carry little heat, the phonons' widths are on average 2.9% of their frequencies, and would be 1.8% without four-phonon scattering. Four-phonon collisions make 28% of the scattering of those that carry the heat.", "Half of the heat is carried by phonons below 48 cm⁻¹, and nine tenths below 140, in a spectrum that reaches 389. Half is carried by free paths of over 27 nm, in modes that hold 2.0% of the heat capacity. Half is carried by phonons that are faster than 2.2 km/s, and half by those that live longer than 14 ps. These medians follow whichever modes still carry the heat, so more scattering can raise them.", "By frequency, in steps of 20 cm⁻¹ from zero, the shares of the heat are 19, 24, 16, 8, 8, 7, 8, 5 and 2%, with 4% above 180. By branch, counted from the lowest at each wavevector, the first 6 carry 21, 26, 21, 15, 12 and 2%, and the other 6 together 2%.", "These are the 8 modes with the largest shares of the heat on this mesh of 3,971 wavevectors, each with its number of equivalent wavevectors, its frequency, speed and lifetime, and their joint share: branch 3 at q = (1/19, 0, 0), ×6, 24 cm⁻¹, 4.6 km/s, 84 ps, 3.9%; branch 2 at q = (1/19, 0, 0), ×6, 11 cm⁻¹, 2.3 km/s, 310 ps, 3.6%; branch 2 at q = (1/19, 0, 1/11), ×6, 17 cm⁻¹, 3.0 km/s, 180 ps, 2.9%; branch 1 at q = (1/19, 0, 0), ×6, 11 cm⁻¹, 2.1 km/s, 210 ps, 2.1%; branch 2 at q = (0, 1/19, 1/11), ×6, 16 cm⁻¹, 2.9 km/s, 130 ps, 2.0%; branch 1 at q = (1/19, 0, 1/11), ×6, 15 cm⁻¹, 2.1 km/s, 220 ps, 1.9%; branch 2 at q = (0, 0, 1/11), ×2, 10 cm⁻¹, 2.1 km/s, 480 ps, 1.6%; branch 1 at q = (0, 0, 1/11), ×2, 10 cm⁻¹, 2.1 km/s, 480 ps, 1.6%. The modes nearest Γ also stand for the longer waves that the mesh misses, so their shares, and those of the lowest frequencies, depend on the mesh. The four-phonon rates are sampled at random, so the lifetime and share of a mode that is scattered mostly that way can be far off.", "It would be 45% higher without four-phonon scattering, 1% higher with one isotope of each element, and 4% lower by relaxation times, which treat every collision as resisting the flow. Tunnelling between modes gives 2% of it, or 0.11 W/(m K), which is left out of the shares of the heat above. Our own correction for the longest sound waves, which phono3py's mesh samples poorly, gives 10% of the conductivity. In grains of 100 nm, whose walls scatter every phonon, it is 3.68 W/(m K), or 64% as much. Of the heat in those grains, tunnelling aside, half is carried below 77 cm⁻¹ and nine tenths below 153, and the lowest three branches carry 55%. With tunnelling, the conductivity within such a grain is 4.41 W/(m K) along a, 4.41 along b and 2.21 along c.", "By the fitted force constants, the lowest optical mode at Γ is 65 cm⁻¹, moving the atoms mostly perpendicular to c, with 43% of its kinetic energy on S (40% on S2), 32% on Mg and 25% on Cd; and the lowest mode of the waves that double the cell, at A, is 37 cm⁻¹, moving the atoms mostly perpendicular to c, with 81% of its kinetic energy on Cd and 19% on S (19% on S1). Under 40 cm⁻¹ the fit can be off by tens of cm⁻¹, and can hide a weak instability. A mode can be low because its atoms are heavy, so these shares needn't show which atom is held most loosely.", "A separate calculation of its harmonic spectrum, by frozen waves, found no imaginary mode at its own wavevectors."]}, "run_times": {"this_property": ["Drawing of randomly displaced supercells: 1 s on 4 vCPUs (Intel Xeon).", "r²SCAN single point, 24 runs: from 6 s (32 atoms, 12 k-points) to 28 s (32 atoms, 36 k-points) on 16 vCPUs, summing to 4.2 min.", "r²SCAN single point, 130 runs: from 5 s (16 atoms, 16 k-points) to 38 s (28 atoms, 12 k-points) on 4 vCPUs, summing to 36 min.", "r²SCAN DFPT permittivity and Born charges with their ground state (4 atoms, 196 k-points, further k-points of its own for the field's response): 16 s on 4 vCPUs (AMD EPYC).", "phono3py and FourPhonon, phonon Boltzmann transport with three-phonon scattering and randomly sampled four-phonon processes, after a fit of force constants to given forces (4 atoms, 3,971 three-phonon q-points): 5.2 min on 16 vCPUs (AMD EPYC).", "Together these used 4.9 vCPU-hours."]}}